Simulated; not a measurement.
{"series": "Metals through monolayer h-BN with a four-atom hole (one N and its three neighbours) whose 6 rim atoms are replaced by O", "what_changes": "the metal", "about": "These values are gathered from the members' own records, and the series may have further members that aren't given here. A pair of members is compared in the methods that have both. The methods disagree on it if two put it in opposite orders, each by more than any stated margin, and it's otherwise too close to tell if one is within that margin. Signs are counted likewise. A percentage is null where the mean size is within the margin. Agreement between methods doesn't show that they're right.", "quantities": [{"quantity": "the barrier for one neutral atom to pass through, from where it lands on the upper face (0 where it falls into the opening; a low one can hide a deep trap, as it leaves out the energy to get away), in eV", "methods_and_checks": ["Plane-wave PAW DFT in our DFT code, on a neutral, free-standing sheet. r²SCAN+rVV10 (in TaS₂ and NbS₂, rev-vdW-DF2) relaxed the minima and paths, which the learned potential PET-MAD-S 1.6 proposed, and the other functionals are single points at its structures. The barriers are unchecked, as we found no measured one for a metal's passage through a known opening. Against related measurements, mostly on supported sheets or bulk crystals, r²SCAN+rVV10 missed two of our marks. Taking a top under the free atom's energy plus 0.3 eV as passable, it gave 4 of 5 reported outcomes (3 of them inferred with DFT's help), but not the only one that was blocked, Au at bilayer silica. For K on graphene it gave a binding 46% (0.46 eV) stronger, and a height just over 7% lower, than those on graphite, against marks of 25% and 7%. It met our marks on 6 bond lengths in graphene's holes (1.2% off on average; 4 are EXAFS fits of N-doped carbon powders) and on adatoms' sites and magnetism (5 of 6 right, but not Co's site). The search can miss a lower path or minimum. A second one, with other random starts and twice the effort, moved 5 of 58 random cases' barriers by over 0.1 eV: one down by 0.4 eV (53%), and four up by 8 to 14%. Another learned potential led DFT to a barrier over 0.1 eV lower in 2 of 27 (by 4 to 5%), and to such a deeper minimum in 1 of 28 (by 7% of its binding). Cells about twice as large moved 10 barriers by 0.05 eV on average (1.5% of their mean, but 45% of the smallest), and their binding energies by up to 7%, though the cases that depend most on the k-mesh weren't among them. In 4 cases VASP, on the same structures, differed by up to 0.02 eV in the barrier (at most 8%) and up to 0.13 eV in the binding energy (29% of that one)."], "members": [{"member": "Li", "note": "From above the atom relaxes as far as it does from below, so no barrier was found on the way in. What holds it back is the depth of its minimum. In r²SCAN+rVV10 the opening holds the atom 0.8 eV more tightly than the perfect sheet does, so getting away costs more than passing.", "r²SCAN+rVV10": 0.0}, {"member": "Na", "note": "From above the atom relaxes as far as it does from below, so no barrier was found on the way in. What holds it back is the depth of its minimum. In r²SCAN+rVV10 the opening holds the atom 0.7 eV more tightly than the perfect sheet does, so getting away costs more than passing.", "r²SCAN+rVV10": 0.0}, {"member": "Mg", "note": "At the top an electronic state lies 0.07 eV under the one that the band followed. Its energy is given, though the structure isn't that state's own saddle.", "r²SCAN+rVV10": 0.92, "HSE06+rVV10": 1.02, "rev-vdW-DF2": 0.92, "RPBE": 1.3}, {"member": "Al", "r²SCAN+rVV10": 0.58, "HSE06+rVV10": 0.45, "rev-vdW-DF2": 0.52, "RPBE": 0.84}, {"member": "K", "note": "In r²SCAN+rVV10 the opening holds the atom 0.8 eV more tightly than the perfect sheet does, so getting away costs more than passing.", "r²SCAN+rVV10": 0.17, "HSE06+rVV10": 0.15, "rev-vdW-DF2": 0.19, "RPBE": 0.38}, {"member": "Ca", "note": "From above the atom relaxes as far as it does from below, so no barrier was found on the way in. What holds it back is the depth of its minimum. In r²SCAN+rVV10 the opening holds the atom 1.3 eV more tightly than the perfect sheet does, so getting away costs more than passing.", "r²SCAN+rVV10": 0.0}, {"member": "Sc", "note": "In r²SCAN+rVV10 the opening holds the atom 0.9 eV more tightly than the perfect sheet does, so getting away costs more than passing.", "r²SCAN+rVV10": 0.24, "HSE06+rVV10": 0.13, "rev-vdW-DF2": 0.15, "RPBE": 0.37}, {"member": "Ti", "r²SCAN+rVV10": 0.14, "HSE06+rVV10": 0.02, "rev-vdW-DF2": 0.09, "RPBE": 0.28}, {"member": "V", "note": "A negative barrier means that those single points put the top's structure under the landing's, so that they show no barrier at that structure. In r²SCAN+rVV10 the cell's moment is 5 μB at the upper landing and 3 at the top, so the barrier assumes that the spin changes freely on the way.", "r²SCAN+rVV10": 0.15, "HSE06+rVV10": 0.04, "rev-vdW-DF2": -0.03, "RPBE": 0.29}, {"member": "Cr", "r²SCAN+rVV10": 0.67, "HSE06+rVV10": 0.55, "rev-vdW-DF2": 0.46, "RPBE": 0.8}, {"member": "Fe", "r²SCAN+rVV10": 0.72, "HSE06+rVV10": 0.59, "rev-vdW-DF2": 0.59, "RPBE": 0.88}, {"member": "Co", "note": "In r²SCAN+rVV10 the cell's moment is 3 μB at the upper landing and 1 at the top, so the barrier assumes that the spin changes freely on the way.", "r²SCAN+rVV10": 0.69, "HSE06+rVV10": 0.59, "rev-vdW-DF2": 0.46, "RPBE": 0.76}, {"member": "Ni", "r²SCAN+rVV10": 0.53, "HSE06+rVV10": 0.45, "rev-vdW-DF2": 0.31, "RPBE": 0.62}, {"member": "Cu", "r²SCAN+rVV10": 0.55, "HSE06+rVV10": 0.49, "rev-vdW-DF2": 0.5, "RPBE": 0.72}, {"member": "Zn", "r²SCAN+rVV10": 1.29, "HSE06+rVV10": 1.35, "rev-vdW-DF2": 1.44, "RPBE": 1.86}, {"member": "Ga", "r²SCAN+rVV10": 0.37, "HSE06+rVV10": 0.38, "rev-vdW-DF2": 0.44, "RPBE": 0.88}, {"member": "Sr", "note": "From above the atom relaxes as far as it does from below, so no barrier was found on the way in. What holds it back is the depth of its minimum. In r²SCAN+rVV10 the opening holds the atom 1.2 eV more tightly than the perfect sheet does, so getting away costs more than passing.", "r²SCAN+rVV10": 0.0}, {"member": "Y", "note": "In r²SCAN+rVV10 the opening holds the atom 1.4 eV more tightly than the perfect sheet does, so getting away costs more than passing.", "r²SCAN+rVV10": 0.21, "HSE06+rVV10": 0.28, "rev-vdW-DF2": 0.29, "RPBE": 0.25}, {"member": "Zr", "note": "From above the atom relaxes as far as it does from below, so no barrier was found on the way in. What holds it back is the depth of its minimum. Another drop stopped further out, at a height of 1.8 Å and 0.4 eV higher in r²SCAN+rVV10, and the hop in from there wasn't climbed. In r²SCAN+rVV10 the opening holds the atom 0.5 eV more tightly than the perfect sheet does, so getting away costs more than passing.", "r²SCAN+rVV10": 0.0}, {"member": "Nb", "note": "In r²SCAN+rVV10 the cell's moment is 5 μB at the upper landing and 3 at the top, so the barrier assumes that the spin changes freely on the way. The top is a crossing of two electronic states, and not a smooth saddle. Other functionals would put that crossing elsewhere, so their single points there are probably too low.", "r²SCAN+rVV10": 0.44, "HSE06+rVV10": 0.35, "rev-vdW-DF2": 0.19, "RPBE": 0.68}, {"member": "Mo", "note": "In r²SCAN+rVV10 the cell's moment is 6 μB at the upper landing and 4 at the top, so the barrier assumes that the spin changes freely on the way. The top is a crossing of two electronic states, and not a smooth saddle. Other functionals would put that crossing elsewhere, so their single points there are probably too low.", "r²SCAN+rVV10": 1.12, "HSE06+rVV10": 0.96, "rev-vdW-DF2": 0.76, "RPBE": 1.3}, {"member": "Ru", "note": "In r²SCAN+rVV10 the cell's moment is 2 μB at the upper landing and 4 at the top, so the barrier assumes that the spin changes freely on the way. The top is a crossing of two electronic states, and not a smooth saddle. Other functionals would put that crossing elsewhere, so their single points there are probably too low.", "r²SCAN+rVV10": 0.76, "HSE06+rVV10": 0.79, "rev-vdW-DF2": 0.93, "RPBE": 1.11}, {"member": "Rh", "r²SCAN+rVV10": 0.29, "HSE06+rVV10": 0.38, "rev-vdW-DF2": 0.39, "RPBE": 0.64}, {"member": "Pd", "r²SCAN+rVV10": 0.05, "HSE06+rVV10": 0.09, "rev-vdW-DF2": 0.1, "RPBE": 0.23}, {"member": "Ag", "r²SCAN+rVV10": 0.81, "HSE06+rVV10": 0.83, "rev-vdW-DF2": 0.84, "RPBE": 1.27}, {"member": "Cd", "r²SCAN+rVV10": 1.76, "HSE06+rVV10": 1.83, "rev-vdW-DF2": 1.89, "RPBE": 2.38}, {"member": "In", "r²SCAN+rVV10": 0.85, "HSE06+rVV10": 0.89, "rev-vdW-DF2": 0.97, "RPBE": 1.51}, {"member": "Sn", "note": "In r²SCAN+rVV10 the cell's moment is 2 μB at the upper landing and 0 at the top, so the barrier assumes that the spin changes freely on the way.", "r²SCAN+rVV10": 1.26, "HSE06+rVV10": 1.24, "rev-vdW-DF2": 1.15, "RPBE": 1.61}, {"member": "Sb", "note": "In r²SCAN+rVV10 the cell's moment is 3 μB at the upper landing and 1 at the top, so the barrier assumes that the spin changes freely on the way.", "r²SCAN+rVV10": 2.47, "HSE06+rVV10": 2.41, "rev-vdW-DF2": 2.18, "RPBE": 2.84}, {"member": "Cs", "r²SCAN+rVV10": 1.72, "HSE06+rVV10": 1.61, "rev-vdW-DF2": 1.68, "RPBE": 2.05}, {"member": "Hf", "note": "In r²SCAN+rVV10 the cell's moment is 0 μB at the upper landing and 2 at the top, so the barrier assumes that the spin changes freely on the way.", "r²SCAN+rVV10": 0.48, "HSE06+rVV10": 0.48, "rev-vdW-DF2": 0.41, "RPBE": 0.62}, {"member": "Ta", "r²SCAN+rVV10": 0.58, "HSE06+rVV10": 0.55, "rev-vdW-DF2": 0.53, "RPBE": 0.98}, {"member": "W", "note": "In r²SCAN+rVV10 the cell's moment is 6 μB at the upper landing and 4 at the top, so the barrier assumes that the spin changes freely on the way.", "r²SCAN+rVV10": 1.46, "HSE06+rVV10": 1.31, "rev-vdW-DF2": 1.08, "RPBE": 1.67}, {"member": "Re", "r²SCAN+rVV10": 1.39, "HSE06+rVV10": 1.58, "rev-vdW-DF2": 1.56, "RPBE": 2.01}, {"member": "Ir", "note": "In r²SCAN+rVV10 the cell's moment is 3 μB at the upper landing and 1 at the top, so the barrier assumes that the spin changes freely on the way.", "r²SCAN+rVV10": 0.96, "HSE06+rVV10": 0.89, "rev-vdW-DF2": 0.61, "RPBE": 1.09}, {"member": "Pt", "r²SCAN+rVV10": 0.66, "HSE06+rVV10": 0.72, "rev-vdW-DF2": 0.79, "RPBE": 1.17}, {"member": "Au", "r²SCAN+rVV10": 1.08, "HSE06+rVV10": 1.15, "rev-vdW-DF2": 1.15, "RPBE": 1.59}, {"member": "Pb", "note": "In r²SCAN+rVV10 the cell's moment is 2 μB at the upper landing and 0 at the top, so the barrier assumes that the spin changes freely on the way.", "r²SCAN+rVV10": 1.18, "HSE06+rVV10": 1.17, "rev-vdW-DF2": 1.07, "RPBE": 1.6}, {"member": "Bi", "note": "In r²SCAN+rVV10 the cell's moment is 3 μB at the upper landing and 1 at the top, so the barrier assumes that the spin changes freely on the way.", "r²SCAN+rVV10": 2.58, "HSE06+rVV10": 2.45, "rev-vdW-DF2": 2.03, "RPBE": 3.0}], "agreement": {"margin": 0.1, "all methods": {"on_each_member's_sign": {"agree": 31, "disagree": 0, "too_close_to_tell": 3}, "on_each_pair's_order": {"agree": 441, "disagree": 18, "too_close_to_tell": 102}}, "HSE06+rVV10 against r²SCAN+rVV10": {"on_each_member's_sign": {"agree": 31, "disagree": 0, "too_close_to_tell": 3}, "on_each_pair's_order": {"agree": 475, "disagree": 0, "too_close_to_tell": 86}, "mean_difference": -0.0282, "mean_absolute_difference_as_percent_of_the_mean_size": 9.1, "mean_absolute_difference_in_changes_between_members_as_percent_of_their_mean_size": 15.0}, "rev-vdW-DF2 against r²SCAN+rVV10": {"on_each_member's_sign": {"agree": 31, "disagree": 0, "too_close_to_tell": 3}, "on_each_pair's_order": {"agree": 454, "disagree": 11, "too_close_to_tell": 96}, "mean_difference": -0.0732, "mean_absolute_difference_as_percent_of_the_mean_size": 17.4, "mean_absolute_difference_in_changes_between_members_as_percent_of_their_mean_size": 30.2}, "RPBE against r²SCAN+rVV10": {"on_each_member's_sign": {"agree": 33, "disagree": 0, "too_close_to_tell": 1}, "on_each_pair's_order": {"agree": 466, "disagree": 9, "too_close_to_tell": 86}, "mean_difference": 0.307, "mean_absolute_difference_as_percent_of_the_mean_size": 35.9, "mean_absolute_difference_in_changes_between_members_as_percent_of_their_mean_size": 30.2}}}, {"quantity": "the atom's binding energy in the deepest minimum that was found at the opening with the sheet's atoms in their places, from the free atom (positive where it binds), in eV", "methods_and_checks": ["Plane-wave PAW DFT in our DFT code, on a neutral, free-standing sheet. r²SCAN+rVV10 (in TaS₂ and NbS₂, rev-vdW-DF2) relaxed the minima and paths, which the learned potential PET-MAD-S 1.6 proposed, and the other functionals are single points at its structures. The barriers are unchecked, as we found no measured one for a metal's passage through a known opening. Against related measurements, mostly on supported sheets or bulk crystals, r²SCAN+rVV10 missed two of our marks. Taking a top under the free atom's energy plus 0.3 eV as passable, it gave 4 of 5 reported outcomes (3 of them inferred with DFT's help), but not the only one that was blocked, Au at bilayer silica. For K on graphene it gave a binding 46% (0.46 eV) stronger, and a height just over 7% lower, than those on graphite, against marks of 25% and 7%. It met our marks on 6 bond lengths in graphene's holes (1.2% off on average; 4 are EXAFS fits of N-doped carbon powders) and on adatoms' sites and magnetism (5 of 6 right, but not Co's site). The search can miss a lower path or minimum. A second one, with other random starts and twice the effort, moved 5 of 58 random cases' barriers by over 0.1 eV: one down by 0.4 eV (53%), and four up by 8 to 14%. Another learned potential led DFT to a barrier over 0.1 eV lower in 2 of 27 (by 4 to 5%), and to such a deeper minimum in 1 of 28 (by 7% of its binding). Cells about twice as large moved 10 barriers by 0.05 eV on average (1.5% of their mean, but 45% of the smallest), and their binding energies by up to 7%, though the cases that depend most on the k-mesh weren't among them. In 4 cases VASP, on the same structures, differed by up to 0.02 eV in the barrier (at most 8%) and up to 0.13 eV in the binding energy (29% of that one)."], "members": [{"member": "Li", "r²SCAN+rVV10": 0.98, "HSE06+rVV10": 0.98, "rev-vdW-DF2": 1.21, "RPBE": 0.7}, {"member": "Na", "r²SCAN+rVV10": 0.88, "HSE06+rVV10": 0.81, "rev-vdW-DF2": 0.95, "RPBE": 0.44}, {"member": "Mg", "note": "At the top an electronic state lies 0.07 eV under the one that the band followed. Its energy is given, though the structure isn't that state's own saddle.", "r²SCAN+rVV10": 0.21, "HSE06+rVV10": 0.23, "rev-vdW-DF2": 0.2, "RPBE": -0.05}, {"member": "Al", "r²SCAN+rVV10": 0.43, "HSE06+rVV10": 0.43, "rev-vdW-DF2": 0.43, "RPBE": 0.01}, {"member": "K", "r²SCAN+rVV10": 1.03, "HSE06+rVV10": 0.97, "rev-vdW-DF2": 1.03, "RPBE": 0.37}, {"member": "Ca", "r²SCAN+rVV10": 1.46, "HSE06+rVV10": 1.14, "rev-vdW-DF2": 1.42, "RPBE": 0.45}, {"member": "Sc", "r²SCAN+rVV10": 1.59, "HSE06+rVV10": 1.14, "rev-vdW-DF2": 1.65, "RPBE": 0.94}, {"member": "Ti", "r²SCAN+rVV10": 0.99, "HSE06+rVV10": 0.81, "rev-vdW-DF2": 1.29, "RPBE": 0.63}, {"member": "V", "r²SCAN+rVV10": 0.8, "HSE06+rVV10": 0.62, "rev-vdW-DF2": 0.77, "RPBE": 0.21}, {"member": "Cr", "r²SCAN+rVV10": 0.44, "HSE06+rVV10": 0.31, "rev-vdW-DF2": 0.35, "RPBE": -0.12}, {"member": "Mn", "r²SCAN+rVV10": 0.27, "HSE06+rVV10": 0.26, "rev-vdW-DF2": 0.23, "RPBE": -0.09}, {"member": "Fe", "r²SCAN+rVV10": 0.61, "HSE06+rVV10": 0.12, "rev-vdW-DF2": 0.45, "RPBE": -0.03}, {"member": "Co", "r²SCAN+rVV10": 0.71, "HSE06+rVV10": 0.27, "rev-vdW-DF2": 0.48, "RPBE": -0.04}, {"member": "Ni", "r²SCAN+rVV10": 0.71, "HSE06+rVV10": 0.5, "rev-vdW-DF2": 0.53, "RPBE": -0.04}, {"member": "Cu", "r²SCAN+rVV10": 0.52, "HSE06+rVV10": 0.23, "rev-vdW-DF2": 0.25, "RPBE": -0.22}, {"member": "Zn", "r²SCAN+rVV10": 0.2, "HSE06+rVV10": 0.18, "rev-vdW-DF2": 0.14, "RPBE": -0.13}, {"member": "Ga", "r²SCAN+rVV10": 0.41, "HSE06+rVV10": 0.39, "rev-vdW-DF2": 0.4, "RPBE": 0.01}, {"member": "Sr", "r²SCAN+rVV10": 1.41, "HSE06+rVV10": 1.19, "rev-vdW-DF2": 1.28, "RPBE": 0.14}, {"member": "Y", "r²SCAN+rVV10": 2.05, "HSE06+rVV10": 1.77, "rev-vdW-DF2": 2.03, "RPBE": 1.02}, {"member": "Zr", "r²SCAN+rVV10": 1.52, "HSE06+rVV10": 1.63, "rev-vdW-DF2": 1.89, "RPBE": 0.72}, {"member": "Nb", "note": "The top is a crossing of two electronic states, and not a smooth saddle. Other functionals would put that crossing elsewhere, so their single points there are probably too low.", "r²SCAN+rVV10": 0.86, "HSE06+rVV10": 0.77, "rev-vdW-DF2": 0.87, "RPBE": 0.26}, {"member": "Mo", "note": "The top is a crossing of two electronic states, and not a smooth saddle. Other functionals would put that crossing elsewhere, so their single points there are probably too low.", "r²SCAN+rVV10": 0.42, "HSE06+rVV10": 0.33, "rev-vdW-DF2": 0.35, "RPBE": -0.19}, {"member": "Ru", "note": "The top is a crossing of two electronic states, and not a smooth saddle. Other functionals would put that crossing elsewhere, so their single points there are probably too low.", "r²SCAN+rVV10": 0.74, "HSE06+rVV10": 0.61, "rev-vdW-DF2": 0.95, "RPBE": 0.24}, {"member": "Rh", "r²SCAN+rVV10": 0.84, "HSE06+rVV10": 0.68, "rev-vdW-DF2": 1.11, "RPBE": 0.43}, {"member": "Pd", "note": "In r²SCAN+rVV10 a minimum away from the opening lies 0.54 eV deeper.", "r²SCAN+rVV10": 0.81, "HSE06+rVV10": 0.41, "rev-vdW-DF2": 0.5, "RPBE": -0.28}, {"member": "Ag", "r²SCAN+rVV10": 0.45, "HSE06+rVV10": 0.26, "rev-vdW-DF2": 0.22, "RPBE": -0.26}, {"member": "Cd", "r²SCAN+rVV10": 0.25, "HSE06+rVV10": 0.2, "rev-vdW-DF2": 0.15, "RPBE": -0.19}, {"member": "In", "r²SCAN+rVV10": 0.47, "HSE06+rVV10": 0.43, "rev-vdW-DF2": 0.43, "RPBE": 0.0}, {"member": "Sn", "r²SCAN+rVV10": 0.57, "HSE06+rVV10": 0.52, "rev-vdW-DF2": 0.51, "RPBE": 0.06}, {"member": "Sb", "r²SCAN+rVV10": 0.21, "HSE06+rVV10": 0.21, "rev-vdW-DF2": 0.21, "RPBE": -0.12}, {"member": "Cs", "r²SCAN+rVV10": 0.93, "HSE06+rVV10": 0.9, "rev-vdW-DF2": 0.94, "RPBE": 0.26}, {"member": "Hf", "r²SCAN+rVV10": 1.43, "HSE06+rVV10": 1.14, "rev-vdW-DF2": 1.37, "RPBE": 0.54}, {"member": "Ta", "r²SCAN+rVV10": 1.2, "HSE06+rVV10": 0.92, "rev-vdW-DF2": 1.01, "RPBE": 0.28}, {"member": "W", "r²SCAN+rVV10": 0.45, "HSE06+rVV10": 0.35, "rev-vdW-DF2": 0.38, "RPBE": -0.18}, {"member": "Re", "r²SCAN+rVV10": 0.32, "HSE06+rVV10": 0.29, "rev-vdW-DF2": 0.23, "RPBE": -0.16}, {"member": "Ir", "r²SCAN+rVV10": 0.77, "HSE06+rVV10": 0.56, "rev-vdW-DF2": 0.58, "RPBE": -0.03}, {"member": "Pt", "r²SCAN+rVV10": 1.04, "HSE06+rVV10": 0.85, "rev-vdW-DF2": 1.1, "RPBE": 0.41}, {"member": "Au", "note": "In r²SCAN+rVV10 a minimum away from the opening lies 0.08 eV deeper.", "r²SCAN+rVV10": 0.46, "HSE06+rVV10": 0.28, "rev-vdW-DF2": 0.26, "RPBE": -0.25}, {"member": "Pb", "r²SCAN+rVV10": 0.58, "HSE06+rVV10": 0.53, "rev-vdW-DF2": 0.52, "RPBE": 0.06}, {"member": "Bi", "r²SCAN+rVV10": 0.24, "HSE06+rVV10": 0.23, "rev-vdW-DF2": 0.22, "RPBE": -0.12}], "agreement": {"margin": 0.1, "all methods": {"on_each_member's_sign": {"agree": 17, "disagree": 12, "too_close_to_tell": 11}, "on_each_pair's_order": {"agree": 483, "disagree": 69, "too_close_to_tell": 228}}, "HSE06+rVV10 against r²SCAN+rVV10": {"on_each_member's_sign": {"agree": 40, "disagree": 0}, "on_each_pair's_order": {"agree": 570, "disagree": 20, "too_close_to_tell": 190}, "mean_difference": -0.145, "mean_absolute_difference_as_percent_of_the_mean_size": 20.1, "mean_absolute_difference_in_changes_between_members_as_percent_of_their_mean_size": 32.7}, "rev-vdW-DF2 against r²SCAN+rVV10": {"on_each_member's_sign": {"agree": 40, "disagree": 0}, "on_each_pair's_order": {"agree": 602, "disagree": 3, "too_close_to_tell": 175}, "mean_difference": -0.0342, "mean_absolute_difference_as_percent_of_the_mean_size": 15.0, "mean_absolute_difference_in_changes_between_members_as_percent_of_their_mean_size": 33.1}, "RPBE against r²SCAN+rVV10": {"on_each_member's_sign": {"agree": 17, "disagree": 12, "too_close_to_tell": 11}, "on_each_pair's_order": {"agree": 510, "disagree": 46, "too_close_to_tell": 224}, "mean_difference": -0.614, "mean_absolute_difference_as_percent_of_the_mean_size": 81.2, "mean_absolute_difference_in_changes_between_members_as_percent_of_their_mean_size": 53.7}}}]}